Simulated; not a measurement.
{"formula": "SrAg2GeSe4", "space_group": "I222", "property": "band gap under pressure", "method": {"name": "r²SCAN+rVV10, from cells of slightly less and more volume with the shape and atoms relaxed, at 0 K", "program": "our DFT code", "known_error": "In our tests of r²SCAN on nine mostly stiff crystals without moments, the gap's dE/d ln V was on average 1.0 eV from the measured one and its dE/dP 7 meV per GPa, though a soft crystal's error per GPa can be many times that."}, "notes": ["The remaining notes are on the crystal's structure and ground state.", "r²SCAN+rVV10 puts Cu's and Ag's filled d levels too high, so such a compound's gap is typically 0.6 to 1.1 eV too narrow, and can close."], "structure": {"cell": {"a": 7.098, "b": 7.181, "c": 7.883}, "sites": [["Ag", "4i", 0, 0, 0.3111], ["Sr", "2b", 0.5, 0, 0], ["Ge", "2d", 0, 0.5, 0], ["Se", "8k", 0.1927, 0.3061, 0.1685]], "relaxed_in": "r²SCAN+rVV10", "starting_structure": "a calculated one, made by putting other elements into a structure from the Materials Project or the Crystallography Open Database and relaxing it with the learned potential PET-OMat"}, "values": {"gap_slope_with_pressure_meV_per_GPa": -51.3, "gap_slope_with_log_volume_eV": 2.12, "least_direct_gap_slope_with_log_volume_eV": 2.12, "hydrostatic_bulk_modulus_GPa": 41.3}, "ground_state": {"method": "r²SCAN+rVV10", "program": "our DFT code", "energy_above_hull_meV_per_atom": 0, "band_gap_eV": 0.24, "magnetic_order": "none"}, "repeats": [{"of": "a calculation under pressure", "report": ["This is VASP's calculation of the response to pressure, in r²SCAN+rVV10, after the crystal was relaxed again.", "Under pressure: with 1% less and more volume (steps of 0.01 in ln V), and the shape and atoms relaxed, the pressure changes by +0.43 and −0.40 GPa, which is a bulk modulus of 41.3 GPa.", "The r²SCAN+rVV10 gap changes by −20 meV when squeezed and by +22 meV when stretched, so dE/d ln V is 2.08 eV and dE/dP is −50.5 meV per GPa.", "The gap stays direct, so the least direct gap has the same slope.", "To allow for noise, this repeat takes a kink 1.5 times as large as a first run would. It may leave a strained cell's shape less fully relaxed, and doesn't refine its search for the band edges."], "run_times": {"this_calculation": ["The learned potential PET-OMat, finite-difference Hessian to precondition DFT's relaxation, 4 runs (8 atoms): 7 to 10 s each on 4 vCPUs (Intel Xeon), summing to 32 s."]}}], "notes_on_the_results": {"notes": ["With 1% less and more volume (steps of 0.01 in ln V), and the shape and atoms relaxed, the pressure changes by +0.42 and −0.40 GPa, which is a bulk modulus of 41.3 GPa. Each 1% of volume changes a by 0.02%, b by 0.47% and c by 0.50%.", "The r²SCAN+rVV10 gap changes by −21 meV when squeezed and by +21 meV when stretched, so dE/d ln V is 2.12 eV and dE/dP is −51.3 meV per GPa.", "The gap stays direct, so the least direct gap has nearly the same slope."]}, "run_times": {"this_property": ["Our DFT code, r²SCAN+rVV10 relaxation in a fixed cell, 8 runs (8 atoms, 192 k-points): from 8 s (1 step) to 20 s (4 steps) on 16 vCPUs (AMD EPYC), summing to 2.0 min.", "Our DFT code, r²SCAN+rVV10 single point with band energies, 3 runs (8 atoms, 108 k-points, bands at 102 k-points): 11 to 15 s each on 16 vCPUs (AMD EPYC), summing to 38 s.", "Together these used 42 vCPU-minutes."]}}